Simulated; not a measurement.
{"formula": "Na2S", "space_group": "Fm-3m", "property": "the elastic constants, and the bulk, shear and Young's moduli", "method": {"name": "small strains, starting from the crystal as relaxed in BLYP", "program": "our DFT code", "run_in": "BLYP", "as_run": ["Our DFT code strained the relaxed crystal, in BLYP."], "in_general": "The cell is strained slightly along each independent direction, its atoms are relaxed, and the elastic constants are read from the stresses, in the ground state's own method and magnetic order. The moduli are Hill's means for a dense polycrystal at 0 K. They say how a perfect crystal gives at first, and nothing of when it yields or breaks. Our DFT code, VASP or ABINIT gives the forces and stresses, and our own scripts fit the constants to them. Outside our DFT code they also relax the atoms, and they correct VASP's stress for its cutoff."}, "notes": ["Our DFT code strained the relaxed crystal, in BLYP."], "structure": {"cell": {"a": 6.624}, "sites": [["Na", "8c", 0.25, 0.25, 0.25], ["S", "4a", 0, 0, 0]], "relaxed_in": "BLYP", "starting_structure": "a measured one from the Crystallography Open Database"}, "values": {"bulk_modulus_in_GPa": 26, "shear_modulus_in_GPa": 18, "Young's_modulus_in_GPa": 44}, "notes_on_the_results": {"notes": ["Elastic constants in GPa (atoms relaxed under strains of about 1%): C₁₁ = 52.2, C₁₂ = 13.6, C₄₄ = 17.2.", "A polycrystal, by Hill's mean: bulk modulus 26.5 GPa, shear modulus 18.0 GPa, Young's modulus 44.0 GPa, Poisson's ratio 0.22."]}, "run_times": {"this_calculation": ["Our DFT code, BLYP relaxation in a fixed cell for the elastic constants, 2 runs (3 atoms, 6×6×6 k-mesh, 3 steps): 2 s each on 4 vCPUs (AMD EPYC)."]}}